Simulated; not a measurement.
{"formula": "RhGeTe", "space_group": "Pbca", "property": "point defect", "of": {"defect": "F on Te's site"}, "method": {"name": "r²SCAN supercell at one k-point, searched from several starting structures in PBEsol, corrected for its size, and set against HSE06's band edges", "program": "VASP 6.6.1, with our DFT code for the band edges and the permittivity, and pydefect 0.10.1 for the correction", "known_error": "Twenty donors' levels were 0.15 eV from measured ones on average, but the seven deeper than 0.1 eV were 0.4 off and the worst 1.4; formation energies were 0.5 eV off for Schottky and Frenkel pairs, nearly all in halides, and a like calculation of neutral oxygen vacancies was 0.8 eV off."}, "notes": ["Charges from +1 to −3 were calculated, in a supercell of 96 atoms whose images lie 12.8 Å apart. There, at one mean-value k-point, away from Γ, VASP relaxed 19 defect structures with PBEsol, and then, with r²SCAN, the best at each charge that the defect held. A relaxation stops, often at its first step in the second functional, once it is predicted to gain under 4 meV more in the first or 8 meV in the second, and that gain is counted. One that runs out of steps may have up to 50 meV left. The size correction (after Kumagai and Oba) uses a static permittivity of 26 to 29 by axis, from our DFT code's perturbation theory with r²SCAN. That functional gives this crystal a direct gap of only 0.49 eV, so the permittivity is a rough one, from a coarse k-mesh that avoids the points of high symmetry.", "F₂ is taken as no richer than at 1000 K and 1 bar, and all else is at 0 K.", "Only the nearest neighbours are listed, so longer bonds may be left out."], "caution": "Some of these results are doubtful; see the notes after them.", "values": {"host_band_gap_eV": 0.66, "stable_charges": [1, 0], "further_charges_may_be_stable": true, "transition_levels": [{"charges": "+1/0", "above_valence_band_eV": 0.65, "below_conduction_band_eV": 0.01, "kind": "shallow donor"}], "formation_energy_with_fermi_level_at_valence_band_top_eV": {"+1": 1.37, "0": 2.02}, "formation_energy_with_fermi_level_in_mid_gap_eV": 1.7, "growth_for_these_energies": {"favours_the_defect": "most", "chemical_potentials_from_elements_at_0_K_eV": {"F": -3.06, "Te": -0.44}, "in_equilibrium_with": ["solid RhGe from the Materials Project", "solid RhTe₂ (structure by analogy)", "solid Ge₃F₈ from the Materials Project"]}}, "structure": {"cell": {"a": 6.39, "b": 6.423, "c": 11.611}, "sites": [["Rh", "8c", 0.0035, 0.1126, 0.1105], ["Ge", "8c", 0.1549, 0.7322, 0.5699], ["Te", "8c", 0.1161, 0.5022, 0.8261]], "relaxed_in": "r²SCAN", "starting_structure": "a calculated one from the Materials Project"}, "ground_state": {"method": "r²SCAN", "program": "our DFT code", "energy_above_hull_meV_per_atom": 0, "magnetic_order": "none"}, "notes_on_the_results": {"notes": ["Aligned by the mean electrostatic potential, HSE06's valence-band top lies 0.21 eV below r²SCAN's, and its conduction-band bottom 0.08 eV above r²SCAN's, whose gap is 0.37 eV with the supercell's settings. These values leave out spin–orbit coupling, which hardly changes the ground state's gap. Unless it is said below, a deep level stays put while those edges move, so its depth changes by that edge's shift.", "The level (+1/0) is shallow: no deeper state of its electron was found by a search that began in PBEsol, and a hydrogen-like model with a calculated band mass of 0.51 free-electron masses binds it by under 0.01 eV.", "At a charge of +1, it has 1 Ge at 1.90 Å, where Te had 3 Rh at 2.70 Å and 1 Ge at 2.73 Å (of which 3 Rh are now 2.91 to 3.21 Å away), and lies 0.8 Å off the site.", "This method can miss carriers that trap themselves on low-spin Co in its oxides, so it may miss one on Rh here, and a shallow level may in truth be deep. At a charge of −1 the extra electrons spread widely from each of the search's usual starting structures that settled in PBEsol, whose conduction band lies too low. So four distorted starting structures were relaxed again at a k-point where that band lies 0.31 eV higher. None gave a settled structure with those electrons localised in the gap. A DX centre isn't ruled out.", "With the Fermi level at the valence-band top, the formation energy is 2.88 eV at a charge of −1 and 4.97 eV at −3. By these runs those charges are never stable, and in a larger cell the defect may not keep them.", "The remaining notes are on the crystal's structure and ground state.", "The ground state's band edges weren't searched for again with spin–orbit coupling, so its gap with that may be too wide.", "In r²SCAN, a gap as narrow as this crystal's is often half the real one, or less."]}, "run_times": {"this_property": ["Our DFT code, r²SCAN single point (24 atoms, 18 k-points): 15 s on 4 vCPUs (Intel Xeon 6975P-C).", "Our DFT code, HSE06 single point with band energies (24 atoms, 54 k-points, bands at 5 k-points): 7.0 min on 32 vCPUs (AMD EPYC).", "Our DFT code, HSE06 single point (24 atoms, 54 k-points): 3.8 min on 32 vCPUs (AMD EPYC).", "Our DFT code, r²SCAN single point with band energies (24 atoms, 75 k-points, bands at 4 k-points): 35 s on 4 vCPUs (Intel Xeon 6975P-C).", "Our DFT code, r²SCAN DFPT permittivity and Born charges with their ground state (24 atoms, 18 k-points): 9.4 min on 16 vCPUs (AMD EPYC).", "Our DFT code, r²SCAN DFPT Γ-point phonons with their ground state (24 atoms, 18 k-points): 90 min on 16 vCPUs (AMD EPYC).", "pydefect, finite-size charge corrections, 21 runs: 2 to 4 s each on 4 vCPUs (AMD EPYC), summing to 55 s.", "Its runs, timed or not, include those on the perfect crystal, and any on an element, but not those behind its hull of competing phases."]}}